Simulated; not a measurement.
{"formula": "SrAg", "space_group": "Pnma", "property": "relaxed structure and formation energy", "method": {"name": "r²SCAN", "program": "dft", "known_error": "On alloys and other crystals with few anions or none in our tests, it missed measured formation enthalpies by 0.05 eV per atom and volumes by 1.5% on average. Its competing phases and elements may have used any of our builds. Put on one zero, their energies agreed within 0.13 meV per atom in nine of ten, but about one magnetic run in fifty ended in another state."}, "notes": ["A learned potential took the relaxation's first steps, and DFT finished it. No distortion of lower symmetry was looked for, except any that an order of spins or orbitals brings, so the crystal may be unstable against one.", "The hull is built from a list of measured and predicted phases of these elements, in the same method. Most of those were relaxed by a learned potential and then loosely by DFT, which in a few left the potential's cell as it was.", "In our tests the cohesive energies of 22 transition metals missed by 0.4 eV per atom on average, and a compound carries its elements' errors in proportion.", "The states at the Fermi level are averaged over about 0.1 eV.", "A crystal with this formula and space group has been made, but this one began from another, predicted structure, and needn't have the same arrangement of atoms.", "The formation energy is relative to fcc Sr (ferromagnetic in r²SCAN, unlike the real metal; the moments lower that metal by about 8 meV per Sr atom) and fcc Ag."], "structure": {"cell": {"a": 8.315, "b": 4.772, "c": 6.367}, "sites": [["Sr", "4c", 0.1805, 0.25, 0.1309], ["Ag", "4c", 0.0336, 0.25, 0.6193]], "relaxed_in": "r²SCAN", "before_relaxation": {"source": "a calculated one from the Alexandria database", "space_group": "Pnma", "cell": {"a": 8.35, "b": 4.804, "c": 6.415}, "sites": [["Sr", "4c", 0.1803, 0.25, 0.1322], ["Ag", "4c", 0.0349, 0.25, 0.6243]]}}, "values": {"formation_energy_eV_per_atom": -0.29, "energy_above_hull_meV_per_atom": 0, "cohesive_energy_eV_per_atom": 2.62, "band_gap_eV": 0.0, "states_at_fermi_level_per_eV_per_atom": 0.52, "unenhanced_sommerfeld_coefficient_mJ_per_K2_per_mol_of_atoms": 1.22, "density_g_per_cm3": 5.14, "volume_Å3_per_atom": 31.57, "magnetic_order": "none", "dimensions_of_bonding": 3, "is_polar": false, "nearest_neighbours_Å": {"Ag–Ag": 2.88, "Sr–Ag": 3.34}, "neighbours": {"Sr": "7 Ag (2 at 3.34, 4 at 3.37 and 1 at 3.48 Å) and 6 Sr (4 at 4.14 and 2 at 4.18 Å)", "Ag": "2 Ag at 2.88 Å (112° apart) and 7 Sr (2 at 3.34, 4 at 3.37 and 1 at 3.48 Å)"}, "lowest_mixture_of_other_formulas": [{"formula": "Sr3Ag2", "space_group": "R-3", "share_of_atoms": 0.625, "formation_energy_eV_per_atom": -0.236, "structure_is_from": "the Materials Project"}, {"formula": "SrAg2", "space_group": "Imma", "share_of_atoms": 0.375, "formation_energy_eV_per_atom": -0.287, "structure_is_from": "the Materials Project"}], "energy_above_that_mixture_meV_per_atom": -35}, "measured": ["Measured on SrAg (orthorhombic, Pnma): density 5.13 g/cm³ (X-ray diffraction)."], "notes_on_the_results": {"notes": ["Another structure of this formula, one built by analogy with a form of SrAu, in space group P2_1/m, lies 1 meV per atom above the crystal, which counts as a tie, and has nearly the same volume.", "The relaxed crystal is itself among the listed phases.", "No lower state came from starting with parallel or opposed spins."]}, "run_times": {"relaxation_and_ground_state": ["The learned potential PET-MAD, first guess at the structure, which DFT may not use (8 atoms): 12 s on 4 vCPUs (Intel Xeon).", "r²SCAN single point, 10 runs (8 atoms): from 8 s (120 k-points, light settings) to 77 s (120 k-points, spin-polarised, light settings) on 4 vCPUs (Intel Xeon), summing to 5.7 min.", "r²SCAN single point, 2 runs (16 atoms, 72 k-points, spin-polarised, light settings): 10 to 14 s each on 16 vCPUs (AMD EPYC).", "r²SCAN relaxation (8 atoms, 160 k-points, 4 steps): 14 s on 16 vCPUs (Intel Xeon).", "r²SCAN single point with band energies (8 atoms, 168 k-points, bands at 176 k-points): 6 s on 16 vCPUs (AMD EPYC).", "Together these used 35 vCPU-minutes."]}}